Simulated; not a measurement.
{"formula": "CuNbO3", "space_group": "P2_1/c", "property": "effective masses", "method": {"name": "r²SCAN without spin–orbit coupling or phonons, as the bare bands' conductivity masses, averaged over each edge's carriers at 300 K", "program": "The DFT code and BoltzTraP2 26.3.1"}, "notes": ["A carrier's mass is the harmonic mean over directions.", "The distance to the next band is the least at one k-point, among the states within 0.1 eV of the edge.", "Coordinates of k are in the reciprocal axes of the conventional cell.", "The remaining notes are on the crystal's structure and ground state.", "A real form can lie above another if it is made at high pressure or temperature. DFT can also misrank two forms, as r²SCAN puts rutile above anatase, and hcp Co above bcc.", "r²SCAN binds monovalent Cu in oxides too weakly against divalent Cu and the metal, by about 0.1 eV for each Cu atom in our test against measurement. So it makes Cu₂O unstable against CuO and Cu, though the real one is stable.", "r²SCAN puts Cu's and Ag's filled d levels too high, so such a compound's gap is typically 0.8 to 1.5 eV too narrow, and can close."], "caution": "Some of these results are doubtful; see the notes after them.", "values": {"electron_mass_mₑ": 1.2, "electron_masses_by_direction_mₑ": {"along a": 0.82, "along b": 0.99, "normal to the ab plane": 3.5}, "electron_density_of_states_mass_mₑ": 1.5, "effective_density_of_conduction_states_at_300_K_per_cm3": 4.6e+19, "conduction_bottom_at": "Γ", "distance_to_the_next_conduction_band_eV": 0.1, "hole_mass_mₑ": 3.2, "hole_masses_by_direction_mₑ": {"along b": 1.8, "at 19° from [10−1]": 3.6, "along [101]": 9.6}, "hole_density_of_states_mass_mₑ": 6.8, "effective_density_of_valence_states_at_300_K_per_cm3": 4.4e+20, "valence_top_at": "near k = (0, 0.48, 0)", "distance_to_the_next_valence_band_eV": 0.0}, "structure": {"cell": {"a": 5.65, "b": 5.115, "c": 7.685, "beta": 95.34}, "sites": [["Cu", "4e", 0.2401, 0.2302, 0.0026], ["Nb", "4e", 0.2584, 0.7321, 0.2815], ["O", "4e", 0.0527, 0.0646, 0.8079], ["O", "4e", 0.2469, 0.6215, 0.0056], ["O", "4e", 0.437, 0.0549, 0.1917]], "relaxed_in": "r²SCAN", "starting_structure": "a calculated one from the Open Quantum Materials Database"}, "ground_state": {"method": "r²SCAN", "program": "dft", "energy_above_hull_meV_per_atom": 73, "magnetic_order": "none"}, "notes_on_the_results": {"notes": ["The gap of these bands, 0.82 eV, is well under HSE06's with spin–orbit coupling, 1.81, so their edges may be other states than the real ones, or have other shapes.", "The remaining notes are on the crystal's structure and ground state.", "Another structure of this formula, a measured one (COD 1530352) in space group C2/m, lies 41 meV per atom below the crystal."], "on_the_method": {"known_error": "We have no test on bands as narrow as its holes', whose masses depend strongly on the functional, and whose real carriers often hop as small polarons."}}, "run_times": {"this_property": ["r²SCAN single point with band energies, 5 runs (20 atoms, 96 k-points): from 11 s (bands at 80 k-points) to 19 s (bands at 320 k-points) on 16 vCPUs (AMD EPYC), summing to 83 s.", "r²SCAN single point with band energies (20 atoms, 96 k-points, bands at 1 k-point): 15 s on 4 vCPUs (AMD EPYC).", "BoltzTraP2, band interpolation and Boltzmann transport (20 atoms, 11 bands, 599 irreducible k-points): 9 s on 4 vCPUs (Intel Xeon).", "Together these used 24 vCPU-minutes."]}}